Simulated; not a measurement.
{"material": "amorphous Al₄₇Mg₂₁Ca₂₀Si₁₂ oxynitride with 15% N", "family": "silicate glasses and oxynitrides", "design": {"base": "Al", "second": "Ca", "second_percent": 20, "third": "Si", "third_percent": 12, "fourth": "Mg", "fourth_percent": 21, "nitrogen": 15}, "nominal_atomic_percent": {"Al": 20.79, "Ca": 8.85, "Mg": 9.29, "N": 8.36, "O": 47.4, "Si": 5.31}, "method": "One cell of this glass, which learned potentials quenched from the melt and DFT then relaxed. One cell's values scatter about the glass's. Springs kept the hot anions from pairing. So fast a quench leaves more disorder than a real glass has, and the composition may really crystallise or unmix. VASP then calculated the cells in r²SCAN+rVV10 at one k-point, without spin. A cell counts as relaxed if no force is over 0.15 eV/Å. A learned potential proposes how the ions follow a strain or a field, and directions in which it slides are pinned. That can leave one cell's modulus a fifth too high. The moduli are Voigt's averages, an upper bound. Neighbours are counted within 1.32 times the cation's usual distance to its three nearest anions, and their means are over the cations. The mean bond length averages each kind of bond's median. The formation energy is from the elements' crystals and molecules, whose runs had their own cutoff and k-meshes, with no correction. The electrons' responses are plain r²SCAN's. The spectrum is of independent electrons on a finer mesh, with the empty bands raised by HSE06's shift. Tauc's line is fitted where α is 30,000 to 200,000 per cm, and no gap is given where it ends well below the cells' lowest transitions. The index is at 633 nm, from ε∞ in a finite field, with that spectrum's dispersion.", "check_against_measurements": {"summary": "Against measurements on dense films and bulk glasses of oxides and oxynitrides, this method's mean error, and its root-mean-square error in a change, were: density 1% low and 5% (45 cases); Young's modulus 18% low and 21% (29 cases); index 1% high and 3% (34 cases); dielectric constant κ 3% low and 37% (76 cases); Tauc gap 13% low and 23% (31 cases, and 1 with no value). Over amorphous materials of all sorts, they were 1% high and 2% for 50 bond lengths, and 1% high and 13% for 53 coordination numbers. No formation energy or thermal conductivity was compared.", "properties": {"density": {"bar": "met", "least_change_taken_as_resolved": "12%"}, "Young's modulus": {"bar": "missed, with an error in a change of 21% (23% among films), against a bar of 11% and 64% for predicting no change", "least_change_taken_as_resolved": "26%"}, "refractive index": {"bar": "missed, with an error in a change of 4.1% among films, against a bar of 3.5% and 19% for predicting no change", "least_change_taken_as_resolved": "7%"}, "dielectric constant κ": {"bar": "missed, with an error in a change of 37% (45% among films), against a bar of 15% and 90% for predicting no change", "least_change_taken_as_resolved": "57%"}, "Tauc gap": {"bar": "missed, with an error in a change of 23%, against a bar of 9% and 39% for predicting no change", "least_change_taken_as_resolved": "26%"}, "mean bond length": {"bar": "missed, with an error in a change of 2.7% among films, against a bar of 2% and 22% for predicting no change", "least_change_taken_as_resolved": "4%"}, "mean coordination number": {"bar": "missed, with an error in a change of 13% (15% among films), against a bar of 10% and 69% for predicting no change", "least_change_taken_as_resolved": "17%"}}}, "atoms_in_the_cell": {"Al": 20, "Ca": 9, "Mg": 9, "N": 8, "O": 46, "Si": 5}, "density_g_per_cm3": 2.898, "youngs_modulus_gpa": 108.841, "mean_coordination": 4.535, "mean_bond_length_angstrom": 1.988, "formation_energy_ev_per_atom": -2.873, "static_dielectric_constant": 8.579, "refractive_index": 1.726, "tauc_gap_ev": 4.427, "bulk_modulus_gpa": 93.772, "shear_modulus_gpa": 41.652, "electronic_dielectric_constant": 2.914, "hse06_gap_between_levels_at_gamma_ev": 4.265, "failures": [], "structure_from_the_learned_potential": {"cubic_cell_side_angstrom": 10.667, "positions_angstrom": {"Al": [[3.627, 5.87, 10.325], [0.707, 0.022, 8.162], [9.996, 2.706, 8.544], [0.525, 7.788, 8.372], [3.651, 0.642, 0.68], [8.514, 0.493, 1.927], [1.619, 4.904, 8.139], [8.658, 0.488, 9.591], [4.669, 4.719, 3.892], [4.456, 3.431, 1.366], [1.134, 0.206, 2.01], [1.507, 9.19, 5.168], [2.764, 2.071, 3.237], [3.323, 3.269, 6.138], [7.803, 9.51, 4.446], [6.517, 5.867, 0.843], [10.047, 0.723, 5.846], [0.76, 6.57, 0.623], [5.918, 7.189, 8.414], [7.31, 3.42, 2.479]], "Ca": [[9.011, 5.932, 2.879], [8.938, 5.991, 9.052], [3.002, 6.528, 6.007], [7.287, 2.674, 10.43], [1.117, 2.803, 10.658], [3.002, 8.752, 10.072], [10.311, 3.965, 5.787], [5.611, 1.016, 3.588], [6.393, 8.932, 0.366]], "Mg": [[7.648, 1.518, 6.82], [3.311, 9.399, 3.052], [3.092, 0.613, 6.384], [9.835, 7.24, 5.59], [6.968, 5.039, 5.546], [1.524, 4.449, 2.501], [5.673, 10.477, 8.462], [8.437, 9.199, 7.541], [3.952, 2.994, 9.057]], "N": [[1.005, 10.583, 6.277], [3.68, 0.655, 2.522], [8.739, 2.267, 2.4], [6.112, 8.634, 4.573], [1.282, 9.508, 3.322], [3.437, 3.806, 2.841], [1.046, 2.041, 2.363], [8.406, 10.457, 5.862]], "O": [[2.483, 6.846, 0.57], [6.989, 6.738, 10.098], [8.238, 3.859, 8.692], [7.387, 10.441, 3.023], [10.255, 1.914, 4.597], [6.853, 3.312, 6.551], [4.668, 10.394, 10.204], [9.446, 1.993, 10.078], [9.646, 7.635, 7.46], [7.825, 0.05, 0.388], [3.116, 1.971, 4.941], [6.783, 7.011, 2.253], [0.043, 4.313, 8.516], [9.251, 8.445, 3.919], [4.767, 8.559, 2.115], [7.704, 4.659, 1.286], [9.714, 10.195, 8.648], [3.608, 2.378, 0.206], [8.792, 5.66, 5.153], [10.607, 7.399, 2.019], [4.977, 10.374, 6.569], [10.524, 4.18, 3.491], [4.487, 7.097, 9.451], [3.69, 2.153, 7.427], [5.723, 3.673, 9.074], [10.602, 7.206, 9.926], [6.424, 4.25, 3.771], [1.046, 7.52, 5.303], [0.921, 1.69, 8.69], [4.872, 7.666, 6.858], [2.828, 4.56, 9.392], [5.956, 2.548, 1.74], [1.906, 4.276, 6.493], [2.009, 10.596, 0.511], [0.6, 4.868, 0.906], [1.732, 6.603, 7.905], [9.536, 2.071, 6.982], [1.541, 9.211, 8.564], [4.889, 5.072, 0.728], [10.031, 10.161, 1.92], [6.734, 8.792, 8.497], [4.395, 4.555, 5.606], [4.628, 6.478, 3.783], [6.69, 5.715, 7.552], [3.394, 9.039, 5.095], [7.231, 0.981, 8.634]], "Si": [[10.252, 2.58, 3.132], [10.476, 8.798, 2.836], [6.8, 4.103, 7.975], [5.583, 7.666, 3.2], [4.934, 8.909, 5.827]]}}, "structure_relaxed_by_dft": {"cubic_cell_side_angstrom": 10.649, "positions_angstrom": {"Al": [[3.633, 5.862, 10.317], [0.712, 0.035, 8.15], [9.967, 2.718, 8.523], [0.534, 7.787, 8.362], [3.645, 0.642, 0.677], [8.484, 0.487, 1.924], [1.624, 4.906, 8.131], [8.637, 0.487, 9.573], [4.657, 4.714, 3.885], [4.45, 3.423, 1.36], [1.122, 0.203, 2.006], [1.507, 9.161, 5.155], [2.759, 2.065, 3.228], [3.32, 3.257, 6.131], [7.776, 9.486, 4.427], [6.517, 5.859, 0.837], [10.025, 0.716, 5.831], [0.756, 6.556, 0.628], [5.914, 7.181, 8.403], [7.298, 3.415, 2.479]], "Ca": [[8.989, 5.926, 2.891], [8.931, 5.989, 9.031], [2.992, 6.508, 5.988], [7.292, 2.679, 10.417], [1.102, 2.793, 10.641], [2.996, 8.732, 10.078], [10.291, 3.96, 5.787], [5.596, 1.022, 3.613], [6.372, 8.917, 0.349]], "Mg": [[7.626, 1.513, 6.791], [3.302, 9.388, 3.038], [3.074, 0.604, 6.372], [9.815, 7.23, 5.582], [6.947, 5.038, 5.539], [1.524, 4.453, 2.507], [5.66, 10.472, 8.438], [8.421, 9.188, 7.525], [3.951, 2.976, 9.046]], "N": [[0.998, 10.552, 6.266], [3.687, 0.659, 2.516], [8.718, 2.257, 2.409], [6.099, 8.601, 4.561], [1.273, 9.492, 3.319], [3.433, 3.797, 2.836], [1.042, 2.035, 2.354], [8.385, 10.439, 5.839]], "O": [[2.481, 6.824, 0.582], [6.994, 6.727, 10.073], [8.238, 3.849, 8.674], [7.351, 10.414, 3.006], [10.248, 1.912, 4.594], [6.843, 3.305, 6.534], [4.657, 10.382, 10.178], [9.436, 1.988, 10.059], [9.64, 7.63, 7.45], [7.8, 0.054, 0.382], [3.106, 1.964, 4.933], [6.776, 6.999, 2.246], [0.041, 4.325, 8.493], [9.225, 8.424, 3.909], [4.75, 8.54, 2.095], [7.704, 4.653, 1.288], [9.701, 10.182, 8.63], [3.592, 2.374, 0.21], [8.772, 5.65, 5.156], [10.581, 7.382, 2.012], [4.97, 10.354, 6.545], [10.503, 4.18, 3.491], [4.495, 7.097, 9.458], [3.695, 2.137, 7.414], [5.719, 3.66, 9.068], [10.588, 7.202, 9.912], [6.411, 4.248, 3.763], [1.04, 7.49, 5.275], [0.926, 1.705, 8.669], [4.861, 7.642, 6.857], [2.838, 4.558, 9.376], [5.949, 2.539, 1.733], [1.909, 4.274, 6.486], [2.006, 10.567, 0.517], [0.599, 4.853, 0.903], [1.741, 6.606, 7.894], [9.516, 2.064, 6.968], [1.549, 9.21, 8.56], [4.892, 5.063, 0.731], [10.002, 10.147, 1.921], [6.725, 8.787, 8.477], [4.391, 4.544, 5.598], [4.603, 6.467, 3.771], [6.68, 5.706, 7.542], [3.389, 9.007, 5.079], [7.219, 0.989, 8.612]], "Si": [[10.236, 2.574, 3.126], [10.454, 8.781, 2.832], [6.793, 4.092, 7.961], [5.567, 7.65, 3.187], [4.928, 8.879, 5.814]]}}, "run_times": ["melt and quench on the learned potential PET-MAD-S 1.6 (with VASP's single points, to correct its pressure), 6 runs (95 to 102 atoms): 4,323 to 6,095 s each on 4 vCPUs (AMD EPYC, Intel Xeon).", "r²SCAN+rVV10 relaxation in VASP, 6 runs (95 to 102 atoms): 205 to 698 s each on 16 vCPUs (AMD EPYC, Intel Xeon).", "r²SCAN response to a field in VASP, 4 runs (95 to 102 atoms): 683 to 1,395 s each on 16 vCPUs (AMD EPYC, Intel Xeon).", "r²SCAN+rVV10 force constants in VASP, 4 runs (95 to 102 atoms): 555 to 884 s each on 16 vCPUs (AMD EPYC).", "r²SCAN+rVV10 elastic constants in VASP, 6 runs (95 to 102 atoms): 681 to 1,370 s each on 16 vCPUs (AMD EPYC, Intel Xeon).", "HSE06 levels in VASP, 4 runs (95 to 102 atoms): 136 to 238 s each on 16 vCPUs (AMD EPYC, Intel Xeon).", "r²SCAN optical spectrum in VASP, 4 runs (95 to 102 atoms): 376 to 696 s each on 16 vCPUs (AMD EPYC, Intel Xeon)."]}